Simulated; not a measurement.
{"formula": "Y5IrZn4", "space_group": "P4/mmm", "property": "optical response and colour of a metal", "method": {"name": "r²SCAN", "program": "dft", "known_error": "In our tests on 21 metals, its reflectance near 633 nm missed the measured one by 4 percentage points in the median, but by 19 to 28 in copper, TiN and AuAl₂, and in an earlier test by 38 in VN."}, "notes": ["The spectrum is that of independent particles, without local fields or spin–orbit coupling. The free electrons' damping isn't calculated, but taken as 0.1 eV. The transitions between bands are smeared by 0.1 eV, and their lifetimes, which would smooth peaks and dips, are left out.", "A reflectance is a flat surface's at normal incidence, and the colour is that of its mirror reflection in daylight. They and ε are means over polarisations. The film is free-standing and has that mean ε, and the sunlight is AM1.5G. The sphere is far smaller than the wavelength, and a value for a range is a mean over photon energy.", "The lowest plasmon is taken as the first energy at which ε₁ rises through zero with an ε₂ under 2, or under 5 if that zero is sharp. The strongest peak of energy loss can lie far higher. Over 8 eV ε₁ often grazes zero, so the plasmon can be many eV wide, and another zero could have counted. Its energy hasn't been tested against measurement."], "values": {"unscreened_plasma_energy_of_free_electrons_eV": 4.06, "least_unscreened_plasma_energy_over_polarisations_eV": 3.17, "polarisation_of_plasmon_and_onset": "across c", "lowest_plasmon_eV": 12.82, "interband_onset_eV": null, "reflectance_percent": {"450 nm": 46, "550 nm": 46, "633 nm": 50, "650 nm": 52}, "permittivity_at_633_nm": {"ε1": -1.1, "ε2": 15}, "interband_ε2": {"0.5 eV": 44, "0.75 eV": 16, "1 eV": 13, "1.25 eV": 16, "1.5 eV": 20, "2 eV": 14, "3 eV": 12, "5 eV": 7.4}, "plasmonic_quality_−ε1/ε2_at_633_nm": 0.07, "colour_CIELAB": {"L*": 74, "a*": 1, "b*": 1, "C*": 2}, "sunlight_absorbed_by_an_opaque_piece_percent": 46, "daylight_through_a_10_nm_film_percent": 31, "width_of_hyperbolic_range_eV": 0.0, "absorption_of_a_small_sphere_in_water_um2_per_um3": {"400 to 700 nm": 18, "700 to 1350 nm": 7.5}, "mean_interband_ε2_from_800_to_2500_nm": 18}, "structure": {"cell": {"a": 3.527, "c": 17.714}, "sites": [["Y", "1a", 0, 0, 0], ["Y", "2g", 0, 0, 0.2033], ["Y", "2g", 0, 0, 0.4079], ["Ir", "1d", 0.5, 0.5, 0.5], ["Zn", "2h", 0.5, 0.5, 0.1018], ["Zn", "2h", 0.5, 0.5, 0.3023]], "relaxed_in": "r²SCAN", "starting_structure": "a calculated one from the Alexandria database"}, "ground_state": {"method": "r²SCAN", "program": "dft", "energy_above_hull_meV_per_atom": 27, "magnetic_order": "none"}, "notes_on_the_results": {"notes": ["The free electrons' plasma energy is 4.06 eV (4.4 across c and 3.2 along c). The plasmon is given for light polarised across c, where the crystal conducts best. That polarisation's ε₁ first rises through zero at 1.21 eV, but with an ε₂ of 14 that is too damped to count as a plasmon. The lowest zero that is sharp, or has little loss, is the plasmon at 12.82 eV.", "Up to 8 eV, the mean ε₂ of the transitions between bands has a local peak of 21 at 1.6 eV. For light polarised across c, the ε₂ of the transitions between bands is already over 1 at 0.3 eV, the lowest energy that is looked at, so no onset is given. A clear window, in which it stays under 1 just above the plasmon, is looked for only where the plasmon lies under 5 eV.", "At 633 nm, depending on the polarisation, it reflects 47% across c and 55% along c, a contrast of 8 points.", "The absorption of a small sphere of it in water has no strong, clear peak between 0.5 and 5 eV, but rises to 71 μm² per μm³ by 5 eV. The sphere's plasmon needs ε₁ near −3.5 and a small ε₂.", "From 1.98 eV to 2.35 eV, ε₁ is negative for one polarisation and positive for another, and that is the widest of several such stretches. But to count as hyperbolic it has to be larger in size than ε₂ in both, and no such range is 0.05 eV wide. Within that stretch it comes nearest at 2.15 eV, where ε is 1.9 + 13i across c and −2.1 + 15i along c."]}, "run_times": {"this_property": ["r²SCAN single point with independent-particle optics (10 atoms, 288 k-points, 156 bands, k·p interpolation between the k-points): 3.0 min on 4 vCPUs (Intel Xeon)."]}}